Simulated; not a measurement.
{"step": "CH3C* → CH3* + C*", "face": "θ-CuAl₂(001)", "about": "Part of a network of reactions for the thermal atomic layer deposition of CuAl2 on itself. The slab was cut from the crystal at rev-vdW-DF2's lattice (a = 6.044, c = 4.870 Å), and is 7.1 Å thick, with its lowest 55% of atoms held and Al outermost. In rev-vdW-DF2 it had the lowest surface energy of 29 endings of 9 low-index faces that aren't polar, each in its smallest cell, at chemical potentials midway between those of the film's equilibria with its two neighbouring solids. In rev-vdW-DF2's tests of this slab with Cl, CO and an adatom, a finer k-mesh than the energies' moved an energy of adsorption by up to 0.07 eV (5.8%), a wider cell (where the site was the same) by 0.02 eV (1.8%), and more held layers by 0.10 eV (8.0%), where the percentages are of those energies' mean size. The film is taken to be this form of the crystal, though it may grow in another, or be amorphous.", "method": "Plane-wave PAW DFT in our DFT code. rev-vdW-DF2 made the structures and vibrations, from starts that learned potentials proposed, and r²SCAN+rVV10, optB88-vdW and RPBE are single points on those structures. optB88-vdW is close kin to rev-vdW-DF2, so their agreement shows little, and RPBE has no dispersion, so it binds large fragments too weakly. A star marks what is adsorbed. Each fragment is alone in its cell on a clean face, where a film that grows is crowded and rough. Energies are electronic, with no zero-point energy unless they say so. The slab is Al64Cu24, with its lowest 48 atoms held, in a cell of 1.46 nm² by 22.5 Å, with a dipole correction. Its k-mesh is 3×3 for structures and 3×3 for energies, which are extrapolated from a Gaussian smearing of 0.2 eV. Each energy had a search for lower electronic states. rev-vdW-DF2's also tested for a magnet, and the other methods have spin only where it found one. Wavenumbers are with the slab held still, so by the reduced mass the stretch of a bond to one of its atoms is too low, by up to about half where that atom is much the lighter. Reactants and products are each at their lowest found, and apart, from runs that aren't among those timed here. Atoms count as bonded within 1.22 times the sum of their covalent radii plus 0.1 Å, and hollows of different stacking aren't told apart.", "search": "The learned potential PET-MAD began 18 scans and 40 guesses with the bonds half made, and refined the lowest, which it also tried at 24 other places. Another learned potential climbed from 32 copies of the lowest tops. DFT tried 3 of the lowest paths, and a lower one may exist. Moves between sites and conformers are taken to be faster than the step. One calculator jumped between all these structures, which is the likely cause of any warning on its trajectory's energy.", "known_errors": ["Against 15 barriers of small molecules on Ru, Rh, Ir and NiAl, derived from measurements (three are those of functionals that match molecular beams, one of them RPBE), the mean absolute error was 0.41 eV (46% of the mean size) in rev-vdW-DF2, 0.50 (55%) in r²SCAN+rVV10, 0.35 (39%) in optB88-vdW and 0.16 (18%) in RPBE. On average rev-vdW-DF2 put the 7 from the gas 0.56 eV (77%) too low, the 5 splittings on the surface 0.29 eV (31%) too low and the 3 recombinations 0.28 eV (22%) too high. In rev-vdW-DF2, 29 differences between them of over 0.2 eV (0.87 on average) were 58% off, and 86% had the right sign. So rev-vdW-DF2 missed our pass mark (0.2 eV and 25%, with differences under 50% off and 85% right in sign). RPBE met it. Trends between faces are barely tested. No measured case had a halogen, a precursor or a large ligand, or was on Mo or a silicide.", "A random 162 steps were searched again on PET-MAD alone, about three times as hard and from another seed. In rev-vdW-DF2 its top was over 0.1 eV lower (about 14% of a typical barrier) in 24, and that much higher in 11. Only 10 of the lower ones were converged saddles that lead to the products, and those were at most 0.5 eV lower.", "As a test of the program alone, VASP made r²SCAN+rVV10 single points on the same structures for 1099 steps of smaller fragments without spin. Its barriers differed from our DFT code's by a mean 0.004 eV (0.6% of their mean size), and by at most 0.03."], "outcome": "The top is a saddle that was converged on DFT's forces, with a negative curvature along its mode. DFT relaxations from its two sides gave the structures before and after it. Those could stop at 0.05 eV/Å, so either may be a shelf and no true minimum.", "top_above_the_reactants_eV": {"rev-vdW-DF2": 2.0, "r²SCAN+rVV10": 2.06, "optB88-vdW": 1.96, "RPBE": 2.11, "range": "0.15 eV, 7% of their mean size (0.10 eV without RPBE)"}, "reaction_energy_eV": {"rev-vdW-DF2": 0.62, "r²SCAN+rVV10": 0.74, "optB88-vdW": 0.55, "RPBE": 0.55, "range": "0.19 eV, 31% of their mean size (0.19 eV without RPBE)", "signs": "agree"}, "rates": {"about": "By transition-state theory, at kT/h over the highest in free energy of the top and the two sides, with no tunnelling, diffusion or count of equivalent paths. Where two fragments meet, a constant is per site, and is to be multiplied by both coverages. The adsorbate's atoms vibrate harmonically on a rigid slab, with imaginary modes and those under 50 cm⁻¹ raised to that, which understates the entropy of what is loosely bound.", "°C": [200, 300, 400], "forward": {"rev-vdW-DF2_zero_point_change_to_the_top_eV": -0.11, "rev-vdW-DF2_prefactor_over_the_top_at_300_°C_per_s": "1.4e+13", "log10_rate_constant_per_s": {"rev-vdW-DF2": [-7.1, -3.5, -0.9], "r²SCAN+rVV10": [-7.8, -4.0, -1.4], "optB88-vdW": [-6.6, -3.1, -0.6], "RPBE": [-8.2, -4.4, -1.7], "range": [1.6, 1.3, 1.1], "range_without_RPBE": [1.2, 0.9, 0.8]}}, "backward": {"rev-vdW-DF2_zero_point_change_to_the_top_eV": -0.02, "rev-vdW-DF2_prefactor_over_the_top_at_300_°C_per_s": "2.1e+12", "log10_rate_constant_per_s": {"rev-vdW-DF2": [-2.2, 0.4, 2.2], "r²SCAN+rVV10": [-1.6, 0.8, 2.5], "optB88-vdW": [-2.5, 0.1, 2.0], "RPBE": [-4.0, -1.2, 0.9], "range": [2.4, 2.0, 1.6], "range_without_RPBE": [0.9, 0.7, 0.5]}}}, "in_rev-vdW-DF2": {"apart": {"CH3C*": "C to 3 Al", "CH3*": "C to 1 Al", "C*": "C to 4 Al and 1 Cu"}, "along_the_path": {"before": {"eV_against_the_top_on_the_structures_mesh": -2.01, "parting_C1–C2_Å": 1.53, "bonded": "C to 3 Al"}, "top": {"eV_against_the_top_on_the_structures_mesh": 0.0, "parting_C1–C2_Å": 2.28, "bonded": "C to 3 Al; C to 1 Al"}, "after": {"eV_against_the_top_on_the_structures_mesh": -1.46, "parting_C1–C2_Å": 3.36, "bonded": "C to 4 Al and 1 Cu; C to 1 Al"}}, "at_the_top": {"bonds_to_the_slab_Å": {"C1–Al(s)": [1.93, 1.96, 1.96], "C2–Al(s)": [2.14]}, "own_bonds_Å": {"C2–H3": 1.1, "C2–H4": 1.09, "C2–H5": 1.1}, "bader_charge_e": -2.42, "bader_charges_e": {"C1": -2.01, "C2": -0.48, "H3": 0.01, "H4": 0.04, "H5": 0.01}, "work_function_eV": {"clean": 4.06, "with_it": 4.07}, "largest_move_of_a_slab_atom_Å": 0.51, "wavenumbers_cm-1": "379i 84 138 247 343 469 571 630 687 1069 1349 1396 2913 3021 3057", "structure_Å": "C1 0.00 0.00 0.97; C2 -1.71 -0.48 2.38; H3 -1.83 -1.55 2.63; H4 -0.96 -0.04 3.04; H5 -2.66 0.08 2.51; Al(s) -1.74 -0.55 0.24; Al(s) 0.44 1.74 0.27; Al(s) 1.14 -1.46 0.32"}}, "run_times": ["a search for a fragment's poses with the learned potential PET-MAD (93 atoms): 186 s on 16 vCPUs (AMD EPYC).", "a search for a step's saddles with the learned potential PET-MAD (93 atoms): 1,078 s on 16 vCPUs (AMD EPYC).", "rev-vdW-DF2 search for a saddle and its ends in our DFT code, with the learned potential PET-MAD choosing the steps, 2 runs (93 atoms): 717 to 933 s each on 16 vCPUs (AMD EPYC).", "rev-vdW-DF2 relaxation of a slab in our DFT code (88 atoms): 45 s on 16 vCPUs (AMD EPYC).", "rev-vdW-DF2 single point on a slab in our DFT code, with a search for lower electronic states, 3 runs (88 to 93 atoms): 23 to 331 s each on 16 vCPUs (AMD EPYC, Intel Xeon).", "r²SCAN+rVV10 single point on a slab in our DFT code, with a search for lower electronic states, 2 runs (88 to 93 atoms): 96 to 123 s each on 16 vCPUs (AMD EPYC).", "optB88-vdW single point on a slab in our DFT code, with a search for lower electronic states, 2 runs (88 to 93 atoms): 29 to 35 s each on 16 vCPUs (AMD EPYC).", "RPBE single point on a slab in our DFT code, with a search for lower electronic states, 2 runs (88 to 93 atoms): 28 to 42 s each on 16 vCPUs (AMD EPYC).", "searches for saddles and their ends with a learned potential, and not DFT (93 atoms): 36 s on one shared H100.", "rev-vdW-DF2 force constants of an adsorbate by finite differences in our DFT code (93 atoms): 676 s on 16 vCPUs (AMD EPYC)."]}